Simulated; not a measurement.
{"formula": "BiVO2(SeO3)2", "space_group": "P2_1/c", "property": "relaxed structure and ground state", "method": {"name": "r²SCANh", "program": "dft", "in_general": "The crystal is relaxed with density functional theory in a plane-wave PAW code, using r²SCANh, a hybrid of r²SCAN with a tenth of exact exchange, with spin. DFT starts from a learned potential's guess (PET-MAD or PET-OMat) where that lies near the starting structure, and from the starting structure too where the guess goes far. A few collinear magnetic orders are tried wherever a moment survives, and the relaxation keeps the starting symmetry unless such an order lowers it. All this is at 0 K, for perfectly ordered crystals, without zero-point energy, spin–orbit coupling, a Hubbard U or long-range dispersion forces. Here r²SCAN relaxes each crystal first and searches its magnetic orders. r²SCANh then relaxes it again on a coarser k-mesh, and its energy is corrected to the usual mesh by the change that r²SCAN shows between the two. That leaves an error of about 2 meV per atom in an insulator, and up to 20 in a metal. Where both functionals give a crystal no moments and a gap of over 0.15 eV, and r²SCAN shows that the coarser mesh displaces its structure, that is corrected in the same way.", "caveats": ["Spin–orbit coupling, which is left out, may narrow this gap. In our tests on 266 insulators with bismuth, pooled over methods from PBE and r²SCAN to hybrids and G₀W₀, it took 0.45 eV off the gap in the median, and up to 1.7."]}, "values": {"volume_Å3_per_atom": 13.78, "density_g_per_cm3": 5.48, "band_gap_eV": 3.36, "least_direct_gap_eV": 3.56, "magnetic_order": "none"}, "structure": {"cell": {"a": 6.818, "b": 7.115, "c": 27.277, "beta": 90.18}, "sites": [["Bi", "4e", 0.0745, 0.2332, 0.2878], ["Bi", "4e", 0.3826, 0.7273, 0.3197], ["V", "4e", 0.3693, 0.0396, 0.5566], ["V", "4e", 0.395, 0.5225, 0.5585], ["Se", "4e", 0.019, 0.2496, 0.4244], ["Se", "4e", 0.1107, 0.2335, 0.1685], ["Se", "4e", 0.2101, 0.749, 0.9567], ["Se", "4e", 0.458, 0.7338, 0.1827], ["O", "4e", 0.0094, 0.5906, 0.8018], ["O", "4e", 0.0277, 0.5642, 0.304], ["O", "4e", 0.0393, 0.7371, 0.1353], ["O", "4e", 0.1076, 0.5627, 0.0527], ["O", "4e", 0.1134, 0.5597, 0.5566], ["O", "4e", 0.2019, 0.7442, 0.3964], ["O", "4e", 0.3061, 0.2475, 0.0379], ["O", "4e", 0.3076, 0.2198, 0.2072], ["O", "4e", 0.3094, 0.7303, 0.2322], ["O", "4e", 0.3617, 0.5615, 0.4713], ["O", "4e", 0.3644, 0.5592, 0.9681], ["O", "4e", 0.3717, 0.0625, 0.3056], ["O", "4e", 0.3733, 0.0953, 0.8028], ["O", "4e", 0.4078, 0.0695, 0.6143], ["O", "4e", 0.4329, 0.0419, 0.1147], ["O", "4e", 0.4393, 0.7508, 0.5585]], "relaxed_in": "r²SCANh", "starting_structure": "a measured one from the Crystallography Open Database", "before_relaxation": {"space_group": "P2_1/c", "cell": {"a": 6.782, "b": 7.176, "c": 27.047, "beta": 90.3}, "sites": [["Bi", "4e", 0.0743, 0.2338, 0.289], ["Bi", "4e", 0.3823, 0.7316, 0.3182], ["V", "4e", 0.3599, 0.0396, 0.5529], ["V", "4e", 0.387, 0.5223, 0.5569], ["Se", "4e", 0.0298, 0.249, 0.4252], ["Se", "4e", 0.1079, 0.2353, 0.1683], ["Se", "4e", 0.2087, 0.7496, 0.9566], ["Se", "4e", 0.4562, 0.7366, 0.1801], ["O", "4e", 0.0179, 0.5936, 0.8022], ["O", "4e", 0.0274, 0.5639, 0.3044], ["O", "4e", 0.0385, 0.7354, 0.1347], ["O", "4e", 0.0947, 0.5642, 0.0505], ["O", "4e", 0.1004, 0.5615, 0.5552], ["O", "4e", 0.209, 0.747, 0.3954], ["O", "4e", 0.2946, 0.2479, 0.0342], ["O", "4e", 0.3042, 0.2288, 0.2076], ["O", "4e", 0.3075, 0.7336, 0.2304], ["O", "4e", 0.3613, 0.5626, 0.4719], ["O", "4e", 0.3646, 0.5622, 0.9705], ["O", "4e", 0.3732, 0.0655, 0.3074], ["O", "4e", 0.3741, 0.0946, 0.8054], ["O", "4e", 0.3984, 0.0696, 0.612], ["O", "4e", 0.4186, 0.0487, 0.114], ["O", "4e", 0.4385, 0.7485, 0.5601]]}}, "measured": ["The calculation began from the structure of COD 4315916 (Li et al., Inorganic Chemistry, 2010, doi:10.1021/ic100462r)."], "notes_on_the_results": {"notes": ["Relaxed BiVO₂(SeO₃)₂: space group P2_1/c, 96 atoms in the primitive cell, 13.78 Å³ per atom, 5.48 g/cm³", "Neighbours: Bi1 and Bi2 have 9 O at 2.24 to 2.89 Å. V1 and V2 have 6 O (2 at 1.61 to 1.65, 3 at 1.93 to 2.11 and 1 at 2.40 to 2.51 Å, the nearest two 103 to 104° apart) [VO₆ octahedron, uneven bonds, angles 72 to 105°]. Se1, Se2, Se3 and Se4 have 3 O at 1.65 to 1.74 Å [SeO₃ trigonal pyramid]. O1 and O2 have 1 Se at 1.70 to 1.71 Å and 3 Bi (1 at 2.38 to 2.42 and 2 at 2.72 to 2.89 Å). O3 and O6 have 1 Se at 1.65 to 1.68 Å and 1 Bi at 2.24 to 2.43 Å (Se–O–Bi 146 to 148°). O4 and O5 have 1 Se at 1.71 Å and 1 V at 1.93 to 1.94 Å (Se–O–V 129 to 138°). O7 and O16 have 2 V (1 at 1.65 and 1 at 2.09 to 2.11 Å) (133 to 156° apart). O8 has 1 Se at 1.71 Å and 2 Bi at 2.24 and 2.72 Å. O9, O12 and O13 have 1 Se at 1.69 to 1.72 Å and 2 Bi at 2.34 to 2.67 Å. O10 and O11 have 1 Se at 1.74 Å and 2 V (1 at 1.94 and 1 at 2.40 to 2.51 Å). O14 and O15 have 1 V at 1.61 to 1.62 Å and 1 Bi at 2.55 to 2.71 Å (V–O–Bi 143 to 152°). The shortest V–V distance is 3.44 Å.", "The strongest bonds, judged by their lengths, form a three-dimensional network, which would be layers without the V–O bonds of 2.40 Å or more.", "DFT ends in this structure both from the starting structure and from a learned potential's guess. Those two relaxations were in r²SCAN, from whose result r²SCANh went on.", "Formation energy: −1.411 eV per atom, from rhombohedral Bi (space group R-3m), bcc V (space group Im-3m), trigonal Se (space group P3_121) and O₂ molecules.", "Magnetism: no moments.", "r²SCAN had relaxed the crystal to 13.87 Å³ per atom.", "Band gap (r²SCANh): 3.36 eV, indirect, from a point near k = (0.5, 0.47, −0.17) to Γ. The least direct gap is 3.56 eV, at the zone-boundary point k = (0.5, 0, 0). Spin–orbit coupling, which is left out, may narrow this gap. In our tests on 266 insulators with bismuth, pooled over methods from PBE and r²SCAN to hybrids and G₀W₀, it took 0.45 eV off the gap in the median, and up to 1.7. On this structure r²SCAN's gap is 2.64 eV, and its least direct gap is 2.82 eV. Here k is in the reciprocal axes of the conventional cell."]}, "run_times": {"this_calculation": ["The learned potential PET-OMat, first guess at the structure, which DFT may not use (96 atoms): 28 s on 4 vCPUs (Intel Xeon).", "r²SCAN single point, 5 runs (96 atoms): from 15 s (4 k-points) to 61 s (32 k-points) on 16 vCPUs (AMD EPYC), summing to 3.8 min.", "r²SCAN relaxation, 2 runs (96 atoms): 47 s (9 k-points, 9 steps) and 92 s (12 k-points, 10 steps) on 16 vCPUs (AMD EPYC).", "r²SCANh relaxation (96 atoms, 4 k-points, 7 steps): 2.4 min on 32 vCPUs (AMD EPYC).", "r²SCAN single point with band energies, 3 runs (96 atoms, 12 k-points): from 46 s (bands at 16 k-points) to 73 s (bands at 33 k-points) on 16 vCPUs (AMD EPYC), summing to 3.1 min.", "r²SCANh single point with band energies (96 atoms, 9 k-points, bands at 3 k-points): 4.5 min on 32 vCPUs (AMD EPYC).", "Together these used 6.2 vCPU-hours."]}}